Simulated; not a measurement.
{"formula": "Li2PtBr6", "space_group": "P-31m", "property": "one free layer's structure and bands, and the energy to peel it off the crystal", "method": {"name": "r²SCAN+rVV10, with HSE06 for the gap that is marked so", "program": "dft", "known_error": "In our tests its exfoliation energies lay within the wide scatter of measurements for three crystals and 35% under the one measurement for a fourth, the gaps of 11 monolayers were on average a fifth narrower than tunnelling spectra give on a substrate (which itself narrows them), and the ionisation energies of three dichalcogenides were within 0.15 eV of the usual values on a substrate, so that with the narrow gaps their affinities came out 0.4 to 0.6 eV too large, while wide-gap BN's ionisation energy was 1.5 eV too small. Those tests were all without HSE06."}, "notes": ["The layer's other figures leave out spin–orbit coupling.", "The shortest contact between the crystal's layers is Br–Br.", "The layer was relaxed with about 14 Å of vacuum between its images, keeping its symmetry, and wasn't tested for distortions or unstable vibrations. Its cell is converged to about 0.3% by its stress, with any steps made between relaxations in fixed cells.", "The space group and the ground state are the bulk crystal's, as are the sizes of the errors in the later notes, though their warnings about the method hold for the layer too.", "The remaining notes are on the crystal's structure and ground state.", "In our tests on compounds of Rh, Ir, Pd, Pt or Au with oxygen or a halogen, the gap in r²SCAN+rVV10 was typically 30 to 50% narrower than HSE06's, which may itself be too wide."], "caution": "Some of these results are doubtful; see the notes after them.", "structure": {"free_layer": {"layer_group_in_its_standard_setting": "p-31m", "cell": {"a": 6.52, "b": 6.52, "gamma": 120.0}, "columns": ["element", "x", "y", "height_Å"], "atoms": [["Li", 0.3333, 0.6667, 0.0], ["Li", 0.6667, 0.3333, 0.0], ["Pt", 0.0, 0.0, 0.0], ["Br", 0.0, 0.3096, -1.452], ["Br", 0.3096, 0.0, -1.452], ["Br", 0.6904, 0.6904, -1.452], ["Br", 0.0, 0.6904, 1.452], ["Br", 0.3096, 0.3096, 1.452], ["Br", 0.6904, 0.0, 1.452]], "relaxed_in": "r²SCAN+rVV10"}, "bulk_crystal": {"cell": {"a": 6.504, "c": 6.27}, "sites": [["Li", "2c", "1/3", "2/3", 0], ["Pt", "1a", 0, 0, 0], ["Br", "6k", 0.3109, 0, 0.2313]], "relaxed_in": "r²SCAN+rVV10", "starting_structure": "a calculated one, made by putting other elements into a structure from the Materials Project or the Crystallography Open Database and relaxing it with the learned potential PET-OMat"}}, "values": {"exfoliation_energy_meV_per_Å2": 11.1, "exfoliation_energy_meV_per_atom": 45, "exfoliation_energy_from_a_better_stacking_meV_per_Å2": 13.2, "layer_band_gap_eV": 2.29, "layer_gap_is_direct": null, "layer_least_direct_gap_eV": 2.32, "layer_least_direct_gap_at": "M", "layer_band_gap_hse06_eV": 3.07, "layer_band_gap_with_spin_orbit_eV": 2.15, "layer_ionisation_energy_eV": 7.46, "layer_electron_affinity_eV": 5.16, "layer_magnetic_order": "none", "layer_thickness_between_outermost_nuclei_Å": 2.9, "layer_strain_when_freed_percent": 0.3, "layer_spacing_in_the_crystal_Å": 6.27, "shortest_contact_between_layers_Å": 3.93}, "ground_state": {"method": "r²SCAN+rVV10", "program": "dft", "energy_above_hull_meV_per_atom": 0, "magnetic_order": "none"}, "notes_on_the_results": {"notes": ["By an estimate from runs of rigid layers, the crystal would gain 2.1 meV/Å² by sliding its layers to another stacking.", "The layer's gap comes out indirect, with its valence top at M and its conduction bottom at a point 0.5 of the way from Γ to K, but by under 0.1 eV, too little for the method to settle.", "In HSE06, by the DFT code, at the same positions and without spin–orbit coupling, the layer's gap is 3.07 eV, direct or nearly so. The crystal's gap in HSE06 is 2.71 eV.", "In the DFT code's r²SCAN+rVV10, the layer's gap is 2.15 eV with spin–orbit coupling and 2.29 eV without."]}, "run_times": {"this_property": ["r²SCAN+rVV10 single point, 10 runs (9 atoms): from 8 s to 13 s (both of those: 80 k-points) on 4 vCPUs (Intel Xeon), summing to 98 s.", "r²SCAN+rVV10 relaxation in a fixed cell, 3 runs (9 atoms, 16 k-points, cell with vacuum, 4 steps): 12 to 13 s each on 4 vCPUs (Intel Xeon), summing to 37 s.", "r²SCAN+rVV10 single point with band energies, 4 runs (9 atoms, 16 k-points, cell with vacuum): from 14 s (bands at 18 k-points) to 19 s (bands at 22 k-points) on 4 vCPUs (Intel Xeon), summing to 69 s.", "r²SCAN+rVV10 single point with band energies, 2 runs (9 atoms, 16 k-points, bands at 37 k-points, cell with vacuum): 8 to 9 s each on 16 vCPUs (Intel Xeon).", "HSE06 single point with band energies (9 atoms, 32 k-points, bands at 3 k-points, cell with vacuum): 12 s on 32 vCPUs (AMD EPYC).", "HSE06 single point with band energies (9 atoms, 4×4×4 k-mesh, bands at 1 k-point): 12 s on 16 vCPUs (AMD EPYC).", "r²SCAN+rVV10+SOC single point with band energies, 2 runs (9 atoms, 12 k-points, cell with vacuum): 9 s (bands at 9 k-points) and 12 s (with a search for the band edges over many further k-points) on 16 vCPUs (Intel Xeon).", "Together these used 33 vCPU-minutes."]}}